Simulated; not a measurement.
{"film": "amorphous In–Ga–Zn oxide (In:Ga:Zn = 2:3:1)", "defect": "none", "method": "Plane-wave PAW DFT in VASP 6.6.1, with the potentials In_d, Ga_d_GW, Zn, O and H, at 450 eV, in a periodic amorphous cell of about 72 metal atoms, made self-consistent at the one k-point (¼, ¼, ¼). Each run begins with a rough one in PBEsol, which in a charged cell gives a BRMIX warning, as it starts from neutral atoms. Every run is a single point at a structure that r²SCAN relaxed in our DFT code, in a cell that a learned potential had quenched. r²SCAN and LAK are meta-GGAs, and HSE06 is a screened hybrid. A quadrupole coupling, as NMR sees it, is C_Q = eQV_zz/h, where V_zz is the largest principal value in size of the electric field gradient at the nucleus, with the atoms at rest and no spin. η is that tensor's asymmetry, from 0 to 1, and near 1 the sign of C_Q means little. Q is 2.85783 for ²H, −25.58 for ¹⁷O, 772 for ¹¹⁵In, 107 for ⁷¹Ga and 122 for ⁶⁷Zn, in mb (Pyykkö, Mol. Phys. 116, 1328, 2018), the last good to 8%. The cores are frozen, so their polarisation is left out. Semicore r²SCAN frees the s and p shells under the metals' d shells, with their _sv_GW potentials at 520 eV. In, Ga and Zn count as bonded to O within 2.65, 2.35 and 2.5 Å, and to H within 2.45, 2.2 and 2.25, and H to O within 1.3.", "film's_making": "The film is modelled by 8 cubic, periodic and stoichiometric cells of 174 atoms, with no surface and no hydrogen of their own. A learned potential cooled each from a melt, at 10 K/ps from 1,900 to 700 K, at no pressure. r²SCAN relaxed the cells to zero pressure, though a cube keeps a shear stress of about 1 GPa, and aged them: it put a vacancy (neutral, and +2) or a proton at each O, or a hydride beside each metal atom, relaxed, undid that and relaxed again, and kept any form that was over 0.04 eV lower with no O–O or metal–metal bond. A wider search can still find lower ones. A sputtered or ALD film isn't made so, and its structure may differ.", "known_errors": "Against PySCF's r²SCAN with all electrons in 11 small molecules, the gradients at In, Ga and Zn were on average 10 to 12% too small with the usual potentials, and 2 to 4% with semicore ones, which free the next s and p shells. With either they were about 4% too small at O, and 3% too large at H. In four cells of amorphous InGaZnO₄, semicore potentials raised In's by 10%, Ga's by 9% and Zn's by 4%. No value here is corrected for that. In five defects' cells with the usual potentials, a cutoff of 600 eV or four k-points moved an element's in r²SCAN by under 1% on average. No larger cell was tried, and no second code has repeated a film.", "lab_check": "Against seven measured couplings of Zn, Ga and O in crystalline oxides and hydroxides, r²SCAN's median miss was 20%, which misses our bar of 15%, LAK's 20% and HSE06's 18%. r²SCAN's were 20 to 26% too small at three Ga, 43% at the one Zn, and up to 17% too large at three O. With semicore potentials, which we tried afterwards, its median miss was 18%. We found none at In or H, or in a film.", "series": "Quadrupole couplings: perfect cells of amorphous In–Ga–Zn oxide (In:Ga:Zn = 2:3:1)", "cell": {"name": "cell 6", "atoms": "In24 Ga36 Zn12 O102", "side_Å": 13.13, "film's_density_g/cm³": 5.81}, "¹¹⁵In": {"columns": "the atom (and its neighbours), its shortest and longest bonds in Å, C_Q in MHz in r²SCAN, LAK, HSE06 and semicore r²SCAN, and η in r²SCAN", "rows": ["0 (5 O) 1.98 2.47 -403 -399 -427 -433 0.43", "1 (5 O) 2.05 2.26 162 160 171 179 0.97", "2 (6 O) 2.11 2.24 -114 -114 -119 -126 0.53", "3 (4 O) 2.01 2.12 203 201 217 217 0.52", "4 (6 O) 2.07 2.36 -233 -232 -243 -236 0.91", "5 (6 O) 2.14 2.23 -156 -154 -163 -166 0.38", "6 (5 O) 2.07 2.17 280 278 293 299 0.24", "7 (6 O) 2.07 2.36 -236 -234 -245 -244 0.60", "8 (5 O) 2.11 2.26 159 155 166 179 0.96", "9 (6 O) 2.07 2.43 -305 -303 -323 -320 0.24", "10 (6 O) 2.08 2.37 -180 -179 -187 -186 0.53", "11 (6 O) 2.13 2.29 97 96 101 109 0.50", "12 (5 O) 2.01 2.43 -412 -406 -440 -456 0.90", "13 (6 O) 2.05 2.37 -296 -294 -312 -312 0.71", "14 (6 O) 2.12 2.30 159 156 165 173 0.84", "15 (5 O) 2.04 2.27 -296 -294 -313 -309 0.60", "16 (6 O) 2.09 2.30 119 119 125 141 0.61", "17 (6 O) 2.11 2.40 62 64 67 70 0.77", "18 (5 O) 2.10 2.16 117 116 122 128 0.58", "19 (5 O) 2.05 2.11 201 198 212 225 0.46", "20 (5 O) 2.11 2.19 317 312 332 354 0.25", "21 (5 O) 2.06 2.27 -222 -221 -237 -248 0.40", "22 (6 O) 2.01 2.37 -310 -307 -327 -334 0.58", "23 (6 O) 2.10 2.45 -248 -246 -262 -258 0.78"], "mean_size_of_C_Q_MHz": {"all": {"r²SCAN": 220, "LAK": 218, "HSE06": 232, "semicore r²SCAN": 238}, "the 10 with 5 O": {"r²SCAN": 257, "LAK": 254, "HSE06": 271, "semicore r²SCAN": 281}, "the 13 with 6 O": {"r²SCAN": 193, "LAK": 192, "HSE06": 203, "semicore r²SCAN": 206}}}, "⁷¹Ga": {"columns": "the atom (and its neighbours), its shortest and longest bonds in Å, C_Q in MHz in r²SCAN, LAK, HSE06 and semicore r²SCAN, and η in r²SCAN", "rows": ["24 (5 O) 1.85 2.23 -20.5 -20.8 -21.5 -22.4 0.49", "25 (4 O) 1.84 1.90 14.0 14.0 14.3 15.6 0.42", "26 (5 O) 1.83 2.06 -7.0 -7.1 -7.2 -7.1 0.78", "27 (5 O) 1.87 2.11 -13.8 -13.8 -14.2 -15.1 0.69", "28 (4 O) 1.80 1.93 29.0 29.0 29.9 31.3 0.48", "29 (4 O) 1.80 2.02 34.7 35.0 35.9 37.5 0.42", "30 (4 O) 1.82 1.87 11.9 12.0 12.3 12.8 0.44", "31 (5 O) 1.86 2.02 -11.5 -11.6 -12.0 -12.3 0.29", "32 (5 O) 1.81 2.06 -36.7 -37.1 -38.1 -39.3 0.40", "33 (5 O) 1.82 2.23 16.9 17.2 17.4 18.1 0.56", "34 (4 O) 1.83 1.95 20.6 20.6 21.2 22.7 0.53", "35 (4 O) 1.81 1.89 -22.1 -22.3 -22.9 -24.4 0.12", "36 (4 O) 1.84 1.95 17.4 17.4 17.8 19.0 0.41", "37 (4 O) 1.79 1.99 -19.4 -19.4 -20.3 -21.3 0.97", "38 (4 O) 1.81 1.88 10.5 10.5 11.0 11.2 0.83", "39 (5 O) 1.89 2.01 -5.9 -6.0 -6.2 -6.4 0.67", "40 (4 O) 1.80 1.98 24.8 25.0 25.7 26.9 0.68", "41 (5 O) 1.83 2.00 -10.7 -10.8 -11.0 -11.3 0.20", "42 (5 O) 1.90 2.06 12.6 12.5 13.0 13.9 0.45", "43 (4 O) 1.82 1.84 18.8 18.7 19.5 20.4 0.33", "44 (5 O) 1.84 2.06 -17.6 -17.8 -18.3 -19.2 0.49", "45 (5 O) 1.86 2.07 12.0 12.1 12.5 13.3 0.45", "46 (4 O) 1.83 1.85 -8.6 -8.7 -8.9 -9.3 0.53", "47 (4 O) 1.84 1.90 8.7 8.8 9.0 9.4 0.33", "48 (4 O) 1.82 1.89 8.8 8.7 8.9 10.1 0.82", "49 (4 O) 1.84 1.93 25.2 25.4 26.1 27.8 0.51", "50 (4 O) 1.81 1.86 -11.1 -11.1 -11.5 -12.3 0.22", "51 (4 O) 1.84 1.92 20.0 20.1 20.6 21.7 0.41", "52 (4 O) 1.82 1.97 26.3 26.5 27.7 28.4 0.33", "53 (5 O) 1.84 2.13 10.0 10.2 10.4 10.2 0.72", "54 (4 O) 1.84 1.92 22.0 21.9 22.8 24.1 0.60", "55 (5 O) 1.83 2.08 -26.3 -26.5 -27.3 -28.4 0.32", "56 (4 O) 1.80 1.90 27.7 27.6 28.5 29.4 0.40", "57 (4 O) 1.82 1.94 21.2 21.3 21.9 23.3 0.45", "58 (4 O) 1.83 1.90 15.0 15.0 -15.5 16.5 0.99", "59 (4 O) 1.83 1.87 7.3 7.2 7.5 8.0 0.76"], "mean_size_of_C_Q_MHz": {"all": {"r²SCAN": 17.4, "LAK": 17.5, "HSE06": 18.0, "semicore r²SCAN": 18.9}, "the 23 with 4 O": {"r²SCAN": 18.5, "LAK": 18.5, "HSE06": 19.1, "semicore r²SCAN": 20.2}, "the 13 with 5 O": {"r²SCAN": 15.5, "LAK": 15.7, "HSE06": 16.1, "semicore r²SCAN": 16.7}}}, "⁶⁷Zn": {"columns": "the atom (and its neighbours), its shortest and longest bonds in Å, C_Q in MHz in r²SCAN, LAK, HSE06 and semicore r²SCAN, and η in r²SCAN", "rows": ["60 (4 O) 1.92 2.01 -17.9 -18.0 -18.7 -17.9 0.75", "61 (5 O) 2.02 2.33 15.3 15.7 15.4 15.5 0.86", "62 (4 O) 1.91 2.03 12.9 13.2 13.3 12.6 0.55", "63 (4 O) 1.96 2.08 -19.1 -19.4 -19.7 -19.6 0.33", "64 (4 O) 1.89 2.02 14.7 14.8 14.9 15.2 0.93", "65 (4 O) 1.94 2.12 23.7 24.0 24.1 24.2 0.66", "66 (4 O) 1.92 2.08 21.3 21.8 21.5 22.8 0.63", "67 (4 O) 1.85 2.11 32.3 32.8 32.9 32.5 0.56", "68 (5 O) 1.97 2.19 14.5 14.8 14.7 14.9 0.65", "69 (3 O) 1.83 1.94 57.4 58.1 57.9 59.1 0.45", "70 (4 O) 1.89 2.02 21.1 21.4 21.7 21.1 0.80", "71 (4 O) 1.90 2.19 29.6 30.1 30.1 30.6 0.82"], "mean_size_of_C_Q_MHz": {"all": {"r²SCAN": 23.3, "LAK": 23.7, "HSE06": 23.7, "semicore r²SCAN": 23.8}, "the 9 with 4 O": {"r²SCAN": 21.4, "LAK": 21.7, "HSE06": 21.9, "semicore r²SCAN": 21.8}}}, "¹⁷O": {"columns": "the atom (and its neighbours), its shortest and longest bonds in Å, C_Q in MHz in r²SCAN, LAK, HSE06 and semicore r²SCAN, and η in r²SCAN", "rows": ["72 (InGa2) 1.84 2.16 5.16 4.71 5.40 5.17 0.24", "73 (InGaZn) 1.83 2.09 4.48 4.14 4.69 4.48 0.66", "74 (In2GaZn) 1.89 2.27 -3.15 -3.00 -3.25 -3.16 0.50", "75 (In2Ga) 1.83 2.19 5.50 5.08 5.76 5.51 0.30", "76 (In2Ga2) 1.89 2.40 4.19 3.98 4.33 4.20 0.69", "77 (Ga3) 1.82 1.91 5.10 4.67 5.32 5.13 0.38", "78 (Ga3) 1.92 1.95 5.22 4.93 5.39 5.23 0.49", "79 (In2Ga2) 1.83 2.30 -3.53 -3.38 -3.61 -3.53 0.90", "80 (InGa2) 1.86 2.08 5.42 5.10 5.62 5.43 0.36", "81 (In2GaZn) 1.92 2.36 1.32 1.33 1.31 1.32 0.90", "82 (InZn2) 1.92 2.06 3.78 3.52 3.98 3.77 0.52", "83 (In2Ga) 1.87 2.11 4.35 3.92 4.67 4.35 0.57", "84 (InGa3) 1.84 2.43 -3.22 -3.09 -3.34 -3.24 0.26", "85 (In2Ga) 1.86 2.11 4.66 4.38 4.82 4.66 0.50", "86 (InGa2Zn) 1.92 2.28 2.61 2.61 2.57 2.61 0.19", "87 (GaZn3) 1.89 2.11 2.67 2.39 2.77 2.67 0.55", "88 (In2Ga2) 1.87 2.23 1.23 1.19 1.29 1.24 0.89", "89 (Ga2Zn) 1.81 1.98 4.57 4.30 4.68 4.58 0.51", "90 (InGaZn2) 1.94 2.27 1.69 -1.77 1.80 -1.69 0.99", "91 (InGa2) 1.84 2.07 5.38 5.06 5.57 5.40 0.32", "92 (InGa2) 1.86 2.20 5.84 5.40 6.04 5.86 0.36", "93 (InGa2) 1.86 2.24 6.32 5.96 6.55 6.33 0.94", "94 (In3Ga) 2.11 2.26 2.88 2.69 3.03 2.88 0.27", "95 (In2Zn2) 1.97 2.21 -2.24 -2.10 -2.32 -2.23 0.71", "96 (InGaZn) 1.89 2.11 4.82 4.45 4.99 4.81 0.36", "97 (InGa3) 1.92 2.43 2.68 2.63 2.68 2.67 0.38", "98 (In2Ga) 1.83 2.13 4.98 4.61 5.22 4.99 0.32", "99 (InGaZn) 1.83 2.18 5.95 5.48 6.16 5.97 0.33", "100 (In2Ga) 1.83 2.15 5.55 5.26 5.74 5.55 0.63", "101 (InGa2) 1.84 2.11 4.22 3.80 4.44 4.22 0.54", "102 (Ga2Zn) 1.83 1.91 5.84 5.41 6.05 5.86 0.57", "103 (InGa2) 1.86 2.23 5.19 4.84 5.43 5.21 0.27", "104 (In2Ga) 1.80 2.14 4.90 4.55 5.17 4.91 0.14", "105 (InGa2) 1.86 2.17 5.70 5.21 5.96 5.72 0.90", "106 (Ga2Zn2) 1.89 2.05 -1.55 -1.52 -1.60 -1.56 0.71", "107 (In2Ga) 1.87 2.15 6.91 6.43 7.14 6.92 0.33", "108 (InGa2Zn) 1.94 2.30 2.59 2.51 2.66 2.59 0.14", "109 (InGa2Zn) 1.98 2.12 -1.37 -1.30 -1.48 -1.36 0.68", "110 (InGa2) 1.85 2.25 4.06 3.80 4.28 4.07 0.39", "111 (InGa2) 1.80 2.10 4.70 4.40 4.91 4.70 0.45", "112 (InGa2) 1.84 2.08 3.85 3.53 3.93 3.85 0.90", "113 (In2Ga) 1.86 2.14 5.07 4.57 5.35 5.08 0.42", "114 (In2Ga) 1.86 2.16 3.25 2.98 3.42 3.26 0.33", "115 (InGa2) 1.84 2.43 6.07 5.71 6.24 6.09 0.40", "116 (Ga2Zn) 1.82 2.04 5.54 5.07 5.77 5.54 0.15", "117 (InGa2) 1.84 2.11 4.30 3.89 4.52 4.30 0.82", "118 (In2Ga) 1.81 2.13 5.25 4.78 5.52 5.25 0.18", "119 (In2GaZn) 1.82 2.47 2.88 -2.76 2.94 2.87 0.98", "120 (In3Ga) 2.13 2.16 2.27 2.13 2.40 2.26 0.81", "121 (InGaZn2) 1.87 2.11 -2.70 -2.55 -2.82 -2.70 0.32", "122 (In2Ga) 1.86 2.15 4.69 4.33 4.91 4.70 0.34", "123 (InGa2) 1.81 2.20 -3.65 -3.46 -3.77 -3.66 0.72", "124 (InGaZn2) 1.84 2.37 -2.91 -2.75 -3.05 -2.93 0.67", "125 (In2Ga) 1.80 2.21 5.09 4.65 5.36 5.11 0.38", "126 (Ga3) 1.84 1.95 6.30 5.94 6.51 6.33 0.14", "127 (In2Ga2) 1.84 2.29 3.87 3.71 3.95 3.88 0.86", "128 (In2Zn) 1.85 2.16 5.15 4.77 5.37 5.16 0.85", "129 (Ga3) 1.81 1.90 6.05 5.61 6.26 6.08 0.25", "130 (InGaZn) 1.90 2.09 3.72 3.50 3.89 3.73 0.09", "131 (InGaZn) 1.84 2.17 4.80 4.48 4.98 4.81 0.21", "132 (In2Zn2) 1.90 2.23 -1.75 -1.62 -1.86 -1.75 0.50", "133 (InGa2) 1.84 2.19 4.97 4.66 5.16 4.98 0.10", "134 (InGaZn) 1.86 2.13 -1.94 -1.86 -2.02 -1.94 0.51", "135 (InGa) 1.79 2.01 -6.37 -5.87 -6.68 -6.38 0.68", "136 (Ga2Zn) 1.83 1.94 5.46 4.95 5.67 5.46 0.74", "137 (In2Ga) 1.84 2.25 4.45 4.15 4.68 4.45 0.89", "138 (In2Ga) 1.93 2.12 3.24 3.04 3.40 3.24 0.67", "139 (InGa2) 1.85 2.22 -4.85 -4.63 -5.02 -4.86 0.69", "140 (In2Ga) 1.82 2.13 4.28 4.00 4.50 4.27 0.71", "141 (In2Ga) 1.89 2.19 -3.57 -3.53 -3.61 -3.56 0.16", "142 (In3Zn) 1.97 2.36 -1.62 -1.59 -1.68 -1.62 0.86", "143 (InGa2) 1.84 2.13 6.27 5.94 6.44 6.29 0.52", "144 (InGa2) 1.83 2.11 4.96 4.69 5.11 4.97 0.51", "145 (InGa2Zn) 1.88 2.33 4.02 3.79 4.19 4.04 0.58", "146 (In3Ga) 2.07 2.13 -2.39 -2.29 -2.45 -2.37 0.81", "147 (InGa2) 1.81 2.11 4.29 4.04 4.41 4.30 0.56", "148 (InGa2) 1.90 2.16 3.76 3.59 3.85 3.78 0.47", "149 (In3Ga) 2.00 2.37 2.51 2.36 2.63 2.50 0.35", "150 (Ga3) 1.85 2.00 5.88 5.54 6.01 5.89 0.17", "151 (InGa2) 1.88 2.21 4.53 4.23 4.71 4.54 0.14", "152 (InGa2) 1.81 2.09 4.45 4.08 4.68 4.48 0.68", "153 (InGa2) 1.82 2.27 -4.24 -4.05 -4.34 -4.26 0.61", "154 (InGa2) 1.86 2.12 3.20 3.07 3.24 3.19 0.48", "155 (In2Ga) 1.84 2.21 5.59 5.26 5.82 5.61 0.58", "156 (InGaZn) 1.84 2.20 4.23 4.06 4.37 4.23 0.72", "157 (GaZn2) 1.83 1.89 4.67 4.37 4.83 4.68 0.44", "158 (In2GaZn) 2.02 2.37 -0.51 -0.50 -0.48 -0.50 0.71", "159 (In2GaZn) 1.88 2.26 -1.60 -1.58 -1.62 -1.62 0.68", "160 (In2Ga2) 1.90 2.30 2.97 2.82 3.10 2.96 0.80", "161 (InGa2) 1.82 2.17 4.94 4.71 5.09 4.95 0.25", "162 (InGa2Zn) 1.98 2.45 -1.49 -1.37 -1.59 -1.49 0.61", "163 (In2GaZn) 2.01 2.19 -2.85 -2.69 3.03 2.84 0.99", "164 (InGa2) 1.84 2.23 5.47 5.23 5.62 5.49 0.65", "165 (In2Ga) 1.82 2.21 5.30 4.99 5.51 5.31 0.30", "166 (In2Ga) 1.84 2.10 5.20 4.66 5.49 5.18 0.26", "167 (InGa2) 1.83 2.04 4.58 4.18 4.81 4.58 0.63", "168 (InGa2) 1.82 2.18 3.74 3.49 3.91 3.75 0.42", "169 (InGaZn2) 1.91 2.19 2.20 1.98 2.40 2.21 0.74", "170 (InGaZn2) 1.97 2.28 -2.93 -2.83 -2.99 -2.93 0.72", "171 (Ga3) 1.88 1.96 6.05 5.65 6.27 6.06 0.37", "172 (In2GaZn) 1.96 2.33 -2.09 -1.99 -2.17 -2.08 0.60", "173 (Ga2Zn) 1.80 1.97 5.46 5.04 5.68 5.47 0.20"], "mean_size_of_C_Q_MHz": {"all": {"r²SCAN": 4.1, "LAK": 3.83, "HSE06": 4.26, "semicore r²SCAN": 4.1}, "the 68 with 3 metals": {"r²SCAN": 4.87, "LAK": 4.54, "HSE06": 5.06, "semicore r²SCAN": 4.88}, "the 33 with 4 metals": {"r²SCAN": 2.44, "LAK": 2.33, "HSE06": 2.53, "semicore r²SCAN": 2.44}}}, "run_times": ["r²SCAN ground state, with core levels and field gradients, in VASP (174 atoms): 623 s on 16 vCPUs (Intel Xeon).", "LAK ground state, with core levels and field gradients, in VASP (174 atoms): 1,149 s on 16 vCPUs (Intel Xeon).", "HSE06 ground state, with core levels and field gradients, in VASP (174 atoms): 3,092 s on 16 vCPUs (Intel Xeon).", "semicore r²SCAN ground state, with core levels and field gradients, in VASP (174 atoms): 3,138 s on 16 vCPUs (AMD EPYC)."]}